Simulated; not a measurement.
{"reaction": "YCp2(SiH3) → YCp2 + SiH3", "what": "Loss of SiH3 from bis(cyclopentadienyl)(silyl)yttrium as a radical, in the gas", "ligands": {"Cp": "cyclopentadienyl", "SiH3": "silyl"}, "about": "Each species is calculated as one uncharged molecule in vacuum, in its lowest form found, whatever its form in a real solid, liquid or vapour. Molecules are chosen to fill series, and some have never been made.", "series": ["Loss of SiH3 from MCp2(SiH3) as a radical, in the gas", "Loss of X from YCp2X as a radical, in the gas", "Loss of SiH3 from Y(SiH3)Z2 as a radical, in the gas"], "method": {"program": "The DFT code, in Gaussian basis sets, with all electrons and scalar relativity (X2C).", "structures": "Shapes, conformers and spins were searched with the learned potential OrbMol-v2. The lowest few of each spin were then relaxed in PBE0-D3(BJ), which also gave the harmonic vibrations. That used x2c-TZVPPall on C and H, and the energies' basis on other atoms.", "energies": "Single points on those structures, each with a search for lower electronic states, in x2c-TZVPPall (quadruple zeta from K on) with added diffuse functions, and with no counterpoise correction. Open shells are unrestricted, and so is a singlet where that lowers it. Each species has the spin that is lowest in ωB97M-V, which is the main method. ωB97M(2) is a double hybrid. Its second-order term can fail badly for a partly filled d shell, above all in the first row.", "CCSD(T)": "On restricted Hartree–Fock orbitals, in x2c-TZVPPall, plus MP2's change on going to x2c-QZVPPall with added diffuse functions. Hf to Hg instead have cc-pwCVTZ-PP and cc-pwCVQZ-PP, with core potentials. The valence is correlated, with any shells just under it, and the rest is frozen. It isn't extrapolated to a complete basis.", "thermal_terms": "An ideal gas at 1 bar, of rigid rotors with PBE0-D3(BJ)'s unscaled harmonic vibrations. The entropy of modes under about 100 cm⁻¹ is damped by Grimme's formula. Only one conformer counts, so entropies and free energies of floppy molecules are rough. All the methods share these terms, and the spin–orbit shift.", "charges_and_bond_orders": "Intrinsic charges and spin populations come from the DFT code's own form of intrinsic atomic orbitals, and bond orders are Wiberg–Mayer indices in similar orbitals.", "spin_orbit_coupling": "Its shift is that of self-consistent two-component PBE0, in a triple-zeta basis with spin–orbit core potentials on heavy atoms. A light degenerate radical has its first-order lowering instead, and a free F, Cl or Br atom has its hydride's shift plus that lowering (an atom's from the DFT code's built-in PBE atom)."}, "check_against_measurements": "This reaction counts as unchecked, as the check had too few cases like it. On 30 measured transition metals' bond enthalpies (nearly all to F, Cl or methyl, and none of them to Zr or Hf), ωB97M-V is off by a mean of 18 kJ/mol (4.8%), and passes the marks that were set beforehand.", "check_of_the_search": "Of 139 random reactions that were searched again, with 2.5 times the effort and other random starts, 0 of 263 species and 2 of 32 saddles came out over 4 kJ/mol lower. The largest fall in a barrier was 41 kJ/mol (13%). The reaction enthalpies moved by a mean of 0.1 kJ/mol (0.04%). That leaves out 1 whose repeat hadn't ended.", "doubts": ["Some of these results are doubtful; see the notes after them."], "products_less_reactants": {"enthalpy_at_298_K_kJ_per_mol": {"ωB97M-V": 283.5, "PBE0-D3(BJ)": 269.4, "r²SCAN-D4": 256.7, "ωB97M(2)": 269.8, "CCSD(T)": 276.9}, "agreement": "The 5 values agree on its sign. They span 27 kJ/mol, or 9% of ωB97M-V's.", "its_parts_kJ_per_mol": {"ωB97M-V electronic energy": 289.1, "spin–orbit shift": 0.0, "PBE0-D3(BJ) zero-point energy": -5.6, "heating to 298 K": 0.0}, "PBE0-D3(BJ)_entropy_at_298_K_J_per_mol_K": 145, "ωB97M-V_Gibbs_energy_at_1_bar_kJ_per_mol": {"298 K": 240, "500 K": 209, "700 K": 178}, "D3(BJ)_dispersion's_part_of_PBE0's_value_kJ_per_mol": 12.1}, "the_broken_bond_in_PBE0-D3(BJ)": {"ligand": "SiH3", "distances_Å": {"Y–Si": 2.911}, "bond_order": 0.72, "relaxed_force_constant_N_per_m": 81, "ligand's_intrinsic_charge_e": -0.47, "ligand's_Bader_charge_e": -0.66, "electronic_energy_to_part_the_unrelaxed_fragments_kJ_per_mol": 289, "their_relaxation_afterwards_kJ_per_mol": {"the rest": -1, "the ligand": -14}}, "ceilings_on_the_rate": {"method": "A rough ceiling, as no path was searched: the equilibrium constant, times the rate at which the two products would rejoin if every collision of hard spheres 5 Å across did so, and at most kT/h. A barrier to rejoining, a change of spin or the need to line up makes the real rate lower, perhaps by powers of ten. It's the forward rate alone, in the high-pressure limit, so a small molecule at a reactor's pressure can be far slower, and a surface far faster. The rates aren't checked against measurements, and an error of 10 kJ/mol changes one 8-fold at 300 °C. The methods share their entropies, whose error can be tenfold too, and isn't in the spread.", "200 °C": {"log10_of_the_rate_per_s": {"ωB97M-V": -13.6, "PBE0-D3(BJ)": -12.1, "r²SCAN-D4": -10.7, "ωB97M(2)": -12.1, "CCSD(T)": -12.9}, "spread_across_methods_in_powers_of_ten": 3.0, "in_ωB97M-V": {"set_by": "the products' parting", "ΔH_kJ_per_mol": 281, "log10_of_the_prefactor_of_exp(−ΔH/RT)_per_s": 17.4}}, "300 °C": {"log10_of_the_rate_per_s": {"ωB97M-V": -8.2, "PBE0-D3(BJ)": -6.9, "r²SCAN-D4": -5.7, "ωB97M(2)": -6.9, "CCSD(T)": -7.6}, "spread_across_methods_in_powers_of_ten": 2.4, "in_ωB97M-V": {"set_by": "the products' parting", "ΔH_kJ_per_mol": 280, "log10_of_the_prefactor_of_exp(−ΔH/RT)_per_s": 17.3}}, "400 °C": {"log10_of_the_rate_per_s": {"ωB97M-V": -4.3, "PBE0-D3(BJ)": -3.2, "r²SCAN-D4": -2.2, "ωB97M(2)": -3.3, "CCSD(T)": -3.8}, "spread_across_methods_in_powers_of_ten": 2.1, "in_ωB97M-V": {"set_by": "the products' parting", "ΔH_kJ_per_mol": 278, "log10_of_the_prefactor_of_exp(−ΔH/RT)_per_s": 17.3}}}, "species": [{"species": "YCp2(SiH3)", "name": "bis(cyclopentadienyl)(silyl)yttrium", "formula": "C10H13SiY", "spin": "singlet", "starts_relaxed": {"by the learned potential": 32, "by DFT, until clearly higher": 1}, "in_PBE0-D3(BJ)": {"bonds_to_the_centre": [{"ligand": "Cp", "count": 2, "binds": "by 5 of its 5 possible donor atoms", "distances_Å": {"Y–C": [2.606, 2.608, 2.61, 2.614, 2.618]}, "sum_of_those_bonds'_orders": 1.09, "ligand's_intrinsic_charge_e": -0.36}, {"ligand": "SiH3", "count": 1, "distances_Å": {"Y–Si": 2.911}, "bond_order": 0.72, "relaxed_force_constant_N_per_m": 81, "ligand's_intrinsic_charge_e": -0.47}], "angles_degrees": {"Cp–Y–Cp": [139], "Cp–Y–Si": [109, 113]}, "centre's_charge_e": {"intrinsic": 1.2, "Bader": 1.9}, "dipole_moment_D": 4.68, "highest_filled_level_eV": -5.84, "orbital_gap_eV": 4.16, "zero_point_energy_kJ_per_mol": 500.0, "entropy_at_298_K_J_per_mol_K": 498, "strongest_harmonic_infrared_bands_[cm⁻¹,km/mol]": [[802, 317], [807, 112], [857, 229], [2101, 280], [2118, 167]], "atoms_Å": "Y 0.000 0.000 0.000; C -1.467 -0.154 -2.162; C -0.194 0.284 -2.587; C 0.021 1.580 -2.072; C -1.120 1.946 -1.327; C -2.037 0.874 -1.385; H -1.924 -1.104 -2.391; H 0.490 -0.270 -3.215; H 0.894 2.195 -2.237; H -1.274 2.890 -0.825; H -3.013 0.846 -0.921; C 2.280 -0.314 1.238; C 2.286 1.006 0.741; C 1.300 1.738 1.438; C 0.687 0.866 2.362; C 1.291 -0.404 2.239; H 2.924 -1.119 0.915; H 2.946 1.398 -0.019; H 1.073 2.785 1.301; H -0.099 1.128 3.057; H 1.047 -1.284 2.814; Si -1.010 -2.662 0.606; H -1.653 -2.765 1.964; H 0.071 -3.708 0.691; H -2.027 -3.304 -0.295"}}, {"species": "YCp2", "name": "bis(cyclopentadienyl)yttrium", "formula": "C10H10Y", "spin": "doublet", "⟨S²⟩_in_ωB97M-V": 0.751, "starts_relaxed": {"by the learned potential": 32, "by DFT, until clearly higher": 3}, "in_PBE0-D3(BJ)": {"bonds_to_the_centre": [{"ligand": "Cp", "count": 2, "binds": "by 5 of its 5 possible donor atoms", "distances_Å": {"Y–C": [2.611, 2.612, 2.614, 2.622, 2.627]}, "sum_of_those_bonds'_orders": 1.11, "ligand's_intrinsic_charge_e": -0.4}], "angles_degrees": {"Cp–Y–Cp": [136]}, "centre's_charge_e": {"intrinsic": 0.79, "Bader": 1.38}, "centre's_intrinsic_spin_population": 0.97, "dipole_moment_D": 0.14, "highest_filled_level_eV": -3.43, "orbital_gap_eV": 1.95, "zero_point_energy_kJ_per_mol": 439.0, "entropy_at_298_K_J_per_mol_K": 425, "strongest_harmonic_infrared_bands_[cm⁻¹,km/mol]": [[788, 168], [795, 180], [851, 52], [1038, 49], [3229, 101]], "atoms_Å": "Y 0.000 0.000 0.000; C 0.299 0.209 -2.585; C 0.656 -1.117 -2.268; C 1.850 -1.074 -1.516; C 2.226 0.276 -1.367; C 1.263 1.071 -2.023; H -0.562 0.514 -3.163; H 0.127 -2.008 -2.573; H 2.388 -1.929 -1.133; H 3.102 0.641 -0.851; H 1.276 2.148 -2.100; C -2.515 0.608 -0.362; C -2.476 -0.087 0.864; C -1.775 0.711 1.792; C -1.385 1.902 1.142; C -1.846 1.837 -0.189; H -2.990 0.266 -1.269; H -2.919 -1.052 1.060; H -1.582 0.462 2.825; H -0.852 2.728 1.589; H -1.716 2.599 -0.943"}}, {"species": "SiH3", "name": "silyl radical", "formula": "H3Si", "smiles": "[SiH3]", "spin": "doublet", "⟨S²⟩_in_ωB97M-V": 0.751}], "notes_on_the_results": {"doubts": ["The DFT code warned of YCp2 in CCSD(T) (large singles), so that method's value is less sure."]}, "run_times": ["search over shapes, conformers and spins, with the learned potential OrbMol-v2, 3 runs (4 to 25 atoms): 11 to 159 s each on 4 vCPUs (AMD EPYC).", "PBE0-D3(BJ) relaxations and vibrations, in the DFT code (25 atoms): 315 s on 16 vCPUs (AMD EPYC).", "single points in four functionals, with PBE0's charges and bond orders, in the DFT code (25 atoms): 165 s on 16 vCPUs (AMD EPYC).", "PBE0-D3(BJ) relaxations and vibrations, in the DFT code (21 atoms): 814 s on 8 vCPUs (AMD EPYC).", "single points in four functionals, with PBE0's charges and bond orders, in the DFT code (21 atoms): 491 s on 8 vCPUs (AMD EPYC).", "PBE0-D3(BJ) relaxations and vibrations, in the DFT code (4 atoms): 9 s on 4 vCPUs (AMD EPYC).", "single points in four functionals, with PBE0's charges and bond orders, in the DFT code (4 atoms): 11 s on 4 vCPUs (AMD EPYC).", "PBE0 single points without and with spin–orbit coupling, in the DFT code, 2 runs (21 to 25 atoms): 34 to 301 s each on 8 vCPUs (AMD EPYC).", "CCSD(T) in a triple-zeta basis, and MP2 in a quadruple-zeta one, in the DFT code, 2 runs (21 to 25 atoms): 44 to 146 s each on one H200.", "PBE0 single points without and with spin–orbit coupling, in the DFT code (4 atoms): 4 s on 4 vCPUs (AMD EPYC).", "CCSD(T) in a triple-zeta basis, and MP2 in a quadruple-zeta one, in the DFT code (4 atoms): 4 s on 4 vCPUs (AMD EPYC).", "PBE0-D3(BJ) single points of the two unrelaxed fragments, in the DFT code (21 atoms): 38 s on 8 vCPUs (AMD EPYC)."]}